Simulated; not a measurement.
{"formula": "Sr5Al5Si", "space_group": "P-6m2", "property": "optical response and colour of a metal", "method": {"name": "r²SCAN", "program": "dft", "known_error": "In our tests on 21 metals, its reflectance near 633 nm missed the measured one by 4 percentage points in the median, but by 19 to 28 in copper, TiN and AuAl₂, and in an earlier test by 38 in VN."}, "notes": ["The spectrum is that of independent particles, without local fields or spin–orbit coupling. The free electrons' damping isn't calculated, but taken as 0.1 eV. The transitions between bands are smeared by 0.1 eV, and their lifetimes, which would smooth peaks and dips, are left out.", "A reflectance is a flat surface's at normal incidence, and the colour is that of its mirror reflection in daylight. They and ε are means over polarisations. The film is free-standing and has that mean ε, and the sunlight is AM1.5G. The sphere is far smaller than the wavelength, and a value for a range is a mean over photon energy. The dip is the lowest clear local minimum from 390 to 750 nm, and its place is only rough.", "The lowest plasmon is taken as the first energy at which ε₁ rises through zero with an ε₂ under 2, or under 5 if that zero is sharp. The strongest peak of energy loss can lie far higher. Over 8 eV ε₁ often grazes zero, so the plasmon can be many eV wide, and another zero could have counted. Its energy hasn't been tested against measurement."], "values": {"unscreened_plasma_energy_of_free_electrons_eV": 2.46, "least_unscreened_plasma_energy_over_polarisations_eV": 2.34, "polarisation_of_plasmon_and_onset": "none, as they are those of the mean ε", "lowest_plasmon_eV": 11.48, "interband_onset_eV": null, "reflectance_percent": {"450 nm": 51, "550 nm": 53, "633 nm": 54, "650 nm": 54}, "permittivity_at_633_nm": {"ε1": 1.0, "ε2": 21}, "dip_in_reflectance": {"wavelength_nm": 400, "reflectance_percent": 49}, "interband_ε2": {"0.5 eV": 23, "0.75 eV": 19, "1 eV": 23, "1.25 eV": 30, "1.5 eV": 24, "2 eV": 21, "3 eV": 12, "5 eV": 4.9}, "colour_CIELAB": {"L*": 78, "a*": 0, "b*": 2, "C*": 2}, "sunlight_absorbed_by_an_opaque_piece_percent": 47, "daylight_through_a_10_nm_film_percent": 24, "width_of_hyperbolic_range_eV": 0.0, "absorption_of_a_small_sphere_in_water_um2_per_um3": {"400 to 700 nm": 17, "700 to 1350 nm": 4.7}, "mean_interband_ε2_from_800_to_2500_nm": 23}, "structure": {"cell": {"a": 5.753, "c": 10.718}, "sites": [["Sr", "1a", 0, 0, 0], ["Sr", "2h", "1/3", "2/3", 0.3197], ["Sr", "2i", "2/3", "1/3", 0.1906], ["Al", "2g", 0, 0, 0.3073], ["Al", "3k", 0.8277, 0.1723, 0.5], ["Si", "1c", "1/3", "2/3", 0]], "relaxed_in": "r²SCAN", "starting_structure": "a calculated one from the Alexandria database"}, "ground_state": {"method": "r²SCAN", "program": "dft", "energy_above_hull_meV_per_atom": 33, "magnetic_order": "none"}, "notes_on_the_results": {"notes": ["The free electrons' plasma energy is 2.46 eV (2.5 across c and 2.3 along c). The mean ε₁ first rises through zero at 0.53 eV, but with an ε₂ of 24 that is too damped to count as a plasmon. The lowest zero that is sharp, or has little loss, is the plasmon at 11.48 eV.", "Up to 8 eV, the mean ε₂ of the transitions between bands has a local peak of 30 at 1.3 eV. It is already over 1 at 0.3 eV, the lowest energy that is looked at, so no onset is given. A clear window, in which it stays under 1 just above the plasmon, is looked for only where the plasmon lies under 5 eV.", "At 633 nm, depending on the polarisation, it reflects 53% across c and 55% along c, a contrast of 2 points.", "The absorption of a small sphere of it in water has no strong, clear peak between 0.5 and 5 eV, but rises to 104 μm² per μm³ by 5 eV. The sphere's plasmon needs ε₁ near −3.5 and a small ε₂.", "From 0.39 eV to 0.58 eV, ε₁ is negative for one polarisation and positive for another, and that is the widest of several such stretches. But to count as hyperbolic it has to be larger in size than ε₂ in both, and no such range is 0.05 eV wide. Within that stretch it comes nearest at 0.43 eV, where ε is −9.0 + 40i across c and 5.2 + 21i along c."]}, "run_times": {"this_property": ["r²SCAN single point with independent-particle optics (11 atoms, 256 k-points, 109 empty bands, k·p interpolation between the k-points): 37 min on 4 vCPUs (AMD EPYC)."]}}